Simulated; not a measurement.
{"formula": "LaYAgAu", "space_group": "Amm2", "property": "electric field gradients and quadrupole couplings", "method": {"name": "r²SCAN", "program": "dft", "known_error": "These runs use's own PAW data, which differ from the ground state's."}, "notes": ["The gradients are for atoms at rest. Vzz is the tensor's principal value of largest size. A coupling is the size of eQVzz/h, for the isotope's tabulated quadrupole moment Q (Stone, IAEA, INDC(NDS)-0833, 2021).", "Spin–orbit coupling is left out, which can move the gradients at and beside Au. In our tests it moved some heavy elements' by next to nothing, and Bi's in Bi₂Se₃ by over half."], "caution": "Some of these results are doubtful; see the notes after them.", "values": {"sites": {"La": {"Vzz_1e21_V_per_m2": 6.48, "asymmetry": 0.06, "isotope": "139La", "quadrupole_coupling_size_MHz": 32.3, "highest_NQR_line_MHz": 6.92}, "Y": {"Vzz_1e21_V_per_m2": 2.44, "asymmetry": 0.69}, "Ag": {"Vzz_1e21_V_per_m2": 10.3, "asymmetry": 0.72}, "Au": {"Vzz_1e21_V_per_m2": -18.5, "asymmetry": 0.39, "Vzz_axis": "along a", "isotope": "197Au", "quadrupole_coupling_size_MHz": 245, "highest_NQR_line_MHz": 126}}}, "structure": {"cell": {"a": 4.764, "b": 3.88, "c": 11.313}, "sites": [["La", "2a", 0, 0, 0], ["Y", "2b", 0.5, 0, 0.2756], ["Ag", "2b", 0.5, 0, 0.5587], ["Au", "2a", 0, 0, 0.7244]], "relaxed_in": "r²SCAN", "starting_structure": "a calculated one from the Alexandria database"}, "ground_state": {"method": "r²SCAN", "program": "dft", "energy_above_hull_meV_per_atom": 31, "magnetic_order": "none"}, "notes_on_the_results": {"notes": ["By Löwdin's projections in the DFT code, Au's d orbitals hold 9.58 electrons, and dxy + dx²−y² − (dxz + dyz)/2 − dz² is 0.00, with z along the axis of Vzz. These counts move charge from anions to cations, so they compare only between sites with like neighbours, and to about 0.03 electron. A positive imbalance makes Vzz more positive, but uneven p orbitals, which aren't counted, often outweigh it.", "The gradient at Au is less sure than the known error says. Those of linear gold(I) were 11 to 38% too small, and those of square-planar gold(III) up to 1.9 mm/s off, most of all where the measured one is near zero.", "At La, Y and Ag, a coarser mesh of k-points may change the gradient by up to a quarter, or by 0.04 × 10²¹ V/m² where it is small."]}, "run_times": {"this_property": ["r²SCAN single point with electric field gradients (4 atoms, 9,600 k-points): 66 s on 16 vCPUs (Intel Xeon).", "r²SCAN single point with electric field gradients on a coarser k-mesh as a check (4 atoms, 3,600 k-points): 72 s on 4 vCPUs (Intel Xeon).", "r²SCAN single point (4 atoms, 1,920 k-points): 62 s on 4 vCPUs (AMD EPYC).", "Together these used 27 vCPU-minutes."]}}